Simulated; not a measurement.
{"material": "amorphous Ti₄₆Ge₃₃Ta₂₁ oxide", "family": "optical oxide films and glasses", "design": {"base": "Ti", "second": "Ge", "second_percent": 33, "third": "Ta", "third_percent": 21, "fourth": null, "fourth_percent": 0}, "nominal_atomic_percent": {"Ge": 10.63, "O": 67.79, "Ta": 6.76, "Ti": 14.81}, "method": "One cell of this glass, which learned potentials quenched from the melt and DFT then relaxed. One cell's values scatter about the glass's. Springs kept the hot anions from pairing. So fast a quench leaves more disorder than a real glass has, and the composition may really crystallise or unmix. VASP then calculated the cells in r²SCAN+rVV10 at one k-point, without spin. A cell counts as relaxed if no force is over 0.15 eV/Å. A learned potential proposes how the ions follow a strain or a field, and directions in which it slides are pinned. That can leave one cell's modulus a fifth too high. The moduli are Voigt's averages, an upper bound. Neighbours are counted within 1.32 times the cation's usual distance to its three nearest anions, and their means are over the cations. The mean bond length averages each kind of bond's median. The formation energy is from the elements' crystals and molecules, whose runs had their own cutoff and k-meshes, with no correction. The electrons' responses are plain r²SCAN's. The spectrum is of independent electrons on a finer mesh, with the empty bands raised by HSE06's shift. Tauc's line is fitted where α is 30,000 to 200,000 per cm, and no gap is given where it ends well below the cells' lowest transitions. The index is at 633 nm, from ε∞ in a finite field, with that spectrum's dispersion.", "check_against_measurements": {"summary": "Against measurements on dense films and bulk glasses of oxides and oxynitrides, this method's mean error, and its root-mean-square error in a change, were: density 1% low and 5% (45 cases); Young's modulus 18% low and 21% (29 cases); index 1% high and 3% (34 cases); dielectric constant κ 3% low and 37% (76 cases); Tauc gap 13% low and 23% (31 cases, and 1 with no value). Over amorphous materials of all sorts, they were 1% high and 2% for 50 bond lengths, and 1% high and 13% for 53 coordination numbers. No formation energy or thermal conductivity was compared.", "properties": {"density": {"bar": "met", "least_change_taken_as_resolved": "12%"}, "Young's modulus": {"bar": "missed, with an error in a change of 21% (23% among films), against a bar of 11% and 64% for predicting no change", "least_change_taken_as_resolved": "26%"}, "refractive index": {"bar": "missed, with an error in a change of 4.1% among films, against a bar of 3.5% and 19% for predicting no change", "least_change_taken_as_resolved": "7%"}, "dielectric constant κ": {"bar": "missed, with an error in a change of 37% (45% among films), against a bar of 15% and 90% for predicting no change", "least_change_taken_as_resolved": "57%"}, "Tauc gap": {"bar": "missed, with an error in a change of 23%, against a bar of 9% and 39% for predicting no change", "least_change_taken_as_resolved": "26%"}, "mean bond length": {"bar": "missed, with an error in a change of 2.7% among films, against a bar of 2% and 22% for predicting no change", "least_change_taken_as_resolved": "4%"}, "mean coordination number": {"bar": "missed, with an error in a change of 13% (15% among films), against a bar of 10% and 69% for predicting no change", "least_change_taken_as_resolved": "17%"}}}, "atoms_in_the_cell": {"Ge": 11, "O": 67, "Ta": 6, "Ti": 15}, "density_g_per_cm3": 4.528, "youngs_modulus_gpa": 78.727, "mean_coordination": 4.969, "mean_bond_length_angstrom": 1.869, "formation_energy_ev_per_atom": -2.696, "bulk_modulus_gpa": 59.154, "shear_modulus_gpa": 30.796, "failures": [], "structure_from_the_learned_potential": {"cubic_cell_side_angstrom": 11.033, "positions_angstrom": {"Ge": [[4.874, 7.485, 2.158], [10.098, 11.02, 0.826], [7.36, 3.272, 9.999], [6.364, 10.573, 8.277], [2.541, 2.763, 1.597], [1.777, 10.76, 2.647], [10.411, 2.724, 10.218], [7.301, 9.67, 5.399], [5.366, 1.605, 0.857], [7.13, 3.66, 4.628], [10.534, 8.391, 7.372]], "O": [[10.04, 5.872, 1.708], [9.378, 9.503, 0.328], [0.754, 3.43, 9.324], [2.523, 0.116, 8.833], [9.961, 9.816, 8.638], [2.133, 1.645, 0.207], [4.636, 0.477, 10.782], [6.848, 2.386, 0.338], [10.115, 9.273, 5.839], [1.495, 9.565, 4.046], [7.933, 5.212, 4.666], [7.412, 10.521, 9.664], [2.412, 6.031, 7.719], [8.067, 2.515, 3.728], [10.606, 0.93, 10.426], [1.54, 4.18, 1.4], [1.077, 9.899, 10.383], [8.868, 2.712, 9.347], [7.982, 10.657, 4.163], [6.855, 7.994, 9.553], [0.194, 1.315, 7.894], [3.31, 10.759, 6.315], [1.708, 1.571, 2.751], [8.773, 0.819, 1.563], [4.74, 4.632, 7.102], [4.887, 8.249, 0.606], [5.962, 0.859, 2.331], [4.355, 2.177, 5.401], [2.762, 10.206, 1.337], [0.089, 4.305, 3.949], [5.588, 1.017, 7.846], [0.679, 4.392, 6.862], [3.172, 2.684, 7.814], [6.719, 3.012, 6.185], [0.39, 7.459, 8.779], [9.002, 7.297, 10.659], [1.546, 2.065, 5.626], [4.996, 7.01, 7.815], [5.717, 4.068, 3.662], [0.083, 10.625, 2.155], [3.227, 8.226, 6.161], [2.745, 5.335, 5.146], [7.633, 7.976, 5.309], [7.448, 5.717, 7.684], [8.965, 7.77, 8.089], [9.773, 8.297, 3.053], [10.073, 5.254, 8.975], [3.967, 8.478, 3.265], [3.315, 0.129, 3.771], [7.357, 5.031, 10.108], [1.121, 9.493, 7.526], [5.094, 6.289, 4.978], [0.934, 6.798, 3.846], [7.527, 10.231, 7.014], [4.043, 5.941, 2.288], [0.625, 7.862, 0.892], [3.083, 3.412, 3.396], [4.942, 9.544, 8.437], [3.072, 8.436, 9.515], [1.689, 6.041, 10.281], [4.246, 2.909, 1.174], [4.909, 6.038, 10.072], [5.549, 9.745, 5.111], [0.033, 7.071, 6.069], [6.514, 7.243, 2.738], [5.968, 3.355, 8.861], [10.13, 3.227, 0.83]], "Ta": [[3.749, 9.531, 4.807], [4.984, 7.899, 9.772], [1.347, 2.709, 7.415], [0.001, 8.355, 4.407], [5.86, 5.354, 8.509], [5.037, 2.62, 7.089]], "Ti": [[4.145, 4.948, 3.773], [0.483, 10.778, 8.842], [1.416, 7.924, 10.25], [2.853, 1.872, 4.433], [9.958, 7.642, 1.257], [2.811, 0.083, 10.77], [8.533, 9.012, 9.679], [6.824, 6.64, 4.446], [7.675, 0.93, 2.946], [3.001, 9.753, 7.732], [10.91, 4.375, 2.077], [0.919, 5.527, 8.789], [3.691, 6.38, 6.58], [8.643, 6.199, 9.129], [0.861, 5.45, 5.117]]}}, "structure_relaxed_by_dft": {"cubic_cell_side_angstrom": 11.046, "positions_angstrom": {"Ge": [[4.925, 7.527, 2.17], [10.12, 11.004, 0.83], [7.354, 3.27, 10.013], [6.379, 10.593, 8.279], [2.539, 2.768, 1.577], [1.78, 10.78, 2.669], [10.417, 2.705, 10.228], [7.348, 9.685, 5.405], [5.372, 1.579, 0.859], [7.142, 3.655, 4.629], [10.543, 8.418, 7.374]], "O": [[10.045, 5.847, 1.707], [9.382, 9.489, 0.336], [0.725, 3.438, 9.328], [2.51, 0.079, 8.859], [9.981, 9.803, 8.649], [2.143, 1.619, 0.195], [4.657, 0.438, 10.788], [6.849, 2.383, 0.343], [10.108, 9.299, 5.829], [1.514, 9.576, 4.064], [7.962, 5.206, 4.656], [7.426, 10.518, 9.673], [2.377, 6.108, 7.683], [8.065, 2.486, 3.746], [10.625, 0.908, 10.428], [1.541, 4.194, 1.37], [1.058, 9.897, 10.421], [8.867, 2.712, 9.36], [8.023, 10.631, 4.13], [6.885, 7.981, 9.557], [0.201, 1.296, 7.909], [3.335, 10.774, 6.357], [1.694, 1.585, 2.738], [8.793, 0.819, 1.543], [4.7, 4.644, 7.148], [4.944, 8.314, 0.624], [5.97, 0.839, 2.339], [4.33, 2.224, 5.405], [2.763, 10.21, 1.354], [0.131, 4.323, 3.953], [5.592, 1.014, 7.829], [0.703, 4.414, 6.878], [3.154, 2.662, 7.835], [6.704, 3.05, 6.203], [0.376, 7.469, 8.8], [9.03, 7.276, 10.647], [1.529, 2.094, 5.623], [4.983, 7.023, 7.861], [5.717, 4.072, 3.671], [0.082, 10.612, 2.177], [3.272, 8.251, 6.168], [2.774, 5.353, 5.148], [7.638, 7.977, 5.353], [7.398, 5.73, 7.684], [8.957, 7.783, 8.075], [9.761, 8.255, 3.056], [10.054, 5.269, 8.893], [4.018, 8.519, 3.281], [3.307, 0.165, 3.8], [7.347, 5.036, 10.113], [1.123, 9.489, 7.539], [5.12, 6.3, 4.989], [0.966, 6.835, 3.873], [7.558, 10.261, 7.024], [4.077, 5.987, 2.296], [0.605, 7.848, 0.896], [3.066, 3.449, 3.37], [4.954, 9.555, 8.455], [3.081, 8.445, 9.565], [1.676, 6.036, 10.261], [4.256, 2.891, 1.174], [4.905, 6.07, 10.131], [5.586, 9.809, 5.133], [0.02, 7.104, 6.064], [6.561, 7.266, 2.759], [5.946, 3.344, 8.885], [10.146, 3.214, 0.83]], "Ta": [[3.785, 9.578, 4.82], [5.004, 7.928, 9.804], [1.337, 2.705, 7.425], [11.038, 8.385, 4.399], [5.833, 5.356, 8.564], [5.026, 2.634, 7.101]], "Ti": [[4.153, 4.965, 3.767], [0.494, 10.785, 8.872], [1.419, 7.905, 10.282], [2.838, 1.924, 4.423], [9.947, 7.619, 1.252], [2.827, 0.051, 10.791], [8.549, 9.014, 9.687], [6.851, 6.64, 4.467], [7.693, 0.909, 2.933], [3.015, 9.734, 7.738], [10.93, 4.363, 2.076], [0.886, 5.559, 8.747], [3.71, 6.395, 6.585], [8.627, 6.216, 9.093], [0.878, 5.475, 5.124]]}}, "run_times": ["melt and quench on the learned potential PET-MAD-S 1.6 (with VASP's single points, to correct its pressure), 6 runs (99 to 103 atoms): 8,231 to 14,584 s each on 4 vCPUs (AMD EPYC).", "r²SCAN+rVV10 relaxation in VASP, 6 runs (99 to 103 atoms): 879 to 3,944 s each on 16 vCPUs (AMD EPYC, Intel Xeon).", "r²SCAN response to a field in VASP, 4 runs (99 to 103 atoms): 1,158 to 2,937 s each on 16 vCPUs (AMD EPYC, Intel Xeon).", "r²SCAN response to a field in VASP (again, by damped steps, as the Born charges had missed their sum rule) (99 atoms): 3,376 s on 16 vCPUs (AMD EPYC).", "r²SCAN+rVV10 force constants in VASP, 4 runs (99 to 103 atoms): 1,302 to 1,564 s each on 16 vCPUs (AMD EPYC, Intel Xeon).", "r²SCAN+rVV10 elastic constants in VASP, 6 runs (99 to 103 atoms): 1,672 to 2,894 s each on 16 vCPUs (AMD EPYC, Intel Xeon).", "HSE06 levels in VASP, 4 runs (99 to 103 atoms): 210 to 535 s each on 16 vCPUs (AMD EPYC, Intel Xeon).", "r²SCAN optical spectrum in VASP, 4 runs (99 to 103 atoms): 688 to 1,228 s each on 16 vCPUs (AMD EPYC, Intel Xeon)."]}